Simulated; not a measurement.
{"formula": "Ba2Ce(CO3)3F", "space_group": "P2_1/m", "property": "magnetic ground state among collinear orders", "method": {"name": "r²SCAN+U (U = 1 eV on Ce)", "program": "dft", "known_error": "On oxides and halides of Ce and uranium we have tested it on only two measured magnets, which are too few to give its error."}, "notes": ["The moments are spins alone, and a site's is that within a sphere whose radius is about 0.4 of its atom's shortest bond.", "This is the lowest state found from 11 collinear starts.", "The electrons with a U may settle in several states, and this is the lowest that a search found in this cell. The moment on Ce is the spin alone, without the orbital moment, which opposes the spin and is usually larger.", "In our tests on UO₂, CeO₂ and CeF₃, the gap in r²SCAN+U was about 1 to 3 eV too narrow (against the measured gaps in Chen and Kaltsoyannis, J. Phys. Chem. C 126, 11426, 2022; Lukens et al., Chemical Science, 2023; and Itoh et al., Journal of Luminescence, 2009)."], "caution": "Some of these results are doubtful; see the notes after them.", "values": {"magnetic_order": "ferromagnetic", "kind_of_order_is_decided_in_this_method": false, "net_moment_μB_per_formula_unit": 1.0, "magnetisation_T": 0.054, "site_moments_μB": {"Ce": 0.95}}, "structure": {"cell": {"a": 6.635, "b": 5.103, "c": 13.108, "beta": 102.78}, "sites": [["Ba", "2e", 0.2152, 0.25, 0.4254], ["Ba", "2e", 0.2747, 0.25, 0.0841], ["Ce", "2e", 0.2267, 0.25, 0.7391], ["C", "2e", 0.6679, 0.25, 0.3709], ["C", "2e", 0.7463, 0.25, 0.0729], ["C", "2e", 0.7861, 0.25, 0.7735], ["O", "2e", 0.6103, 0.25, 0.7984], ["O", "2e", 0.8082, 0.25, 0.3159], ["O", "2e", 0.8658, 0.25, 0.0092], ["O", "4f", 0.1206, 0.5336, 0.237], ["O", "4f", 0.3212, 0.5315, 0.8976], ["O", "4f", 0.4017, 0.5302, 0.6049], ["F", "2e", 0.983, 0.25, 0.5718]], "relaxed_in": "r²SCAN+U (U = 1 eV on Ce)", "starting_structure": "a measured one from the Crystallography Open Database"}, "ground_state": {"method": "r²SCAN+U", "program": "dft", "energy_above_hull_meV_per_atom": 0}, "notes_on_the_results": {"notes": ["The lowest orders that were compared lie within 1 meV per magnetic atom of each other, so in this method the crystal would order only below about 10 K, if at all, unless other pairs of spins couple more strongly.", "The magnetic order is undecided, since the lowest states are too close to rank with confidence. One of them has opposed spins and no net moment, and the values are for another. The pairs that O bridges at over 140° are Ce–O–Ce at 5.10 Å (149°)."]}}